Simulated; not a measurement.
{"formula": "Ca8Fe5W3O24", "space_group": "P-1", "property": "magnetic ground state among collinear orders", "method": {"name": "r²SCAN+U (U = 2.5 eV on Fe and 3 eV on W)", "program": "dft", "known_error": "On oxides and halides with a U in our tests, it told rightly whether a magnet has a net moment or is an antiferromagnet in 158 of 184, missed measured ordered moments by 0.3 μB on average, and gave an order to 10 of 11 that really have none. Its competing phases and elements may have used any of our builds. Put on one zero, their energies agreed within 0.13 meV per atom in nine of ten, but about one magnetic run in fifty ended in another state."}, "notes": ["The moments are spins alone, and a site's is that within a sphere whose radius is about 0.4 of its atom's shortest bond.", "A label such as Fe1 counts that element's sites, in the structure's order.", "The values with spin–orbit coupling rest on a further run, with no atom moved and the spins started along c. All the others leave it out."], "caution": "Some of these results are doubtful; see the notes after them.", "structure": {"cell": {"a": 7.748, "b": 7.752, "c": 9.385, "alpha": 113.61, "beta": 113.61, "gamma": 91.52}, "sites": [["Ca", "2i", 0.1381, 0.6055, 0.7544], ["Ca", "2i", 0.1474, 0.1016, 0.7617], ["Ca", "2i", 0.3293, 0.378, 0.2418], ["Ca", "2i", 0.3409, 0.9132, 0.2405], ["Fe", "1a", 0, 0, 0], ["Fe", "1c", 0, 0.5, 0], ["Fe", "1d", 0.5, 0, 0], ["Fe", "2i", 0.2485, 0.2514, 0.5019], ["W", "1e", 0.5, 0.5, 0], ["W", "2i", 0.2512, 0.7534, 0.4997], ["O", "2i", 0.0131, 0.2284, 0.5547], ["O", "2i", 0.021, 0.7246, 0.9597], ["O", "2i", 0.0985, 0.0835, 0.2554], ["O", "2i", 0.1823, 0.4922, 0.4605], ["O", "2i", 0.1887, 0.6609, 0.258], ["O", "2i", 0.236, 0.434, 0.9536], ["O", "2i", 0.2779, 0.0639, 0.041], ["O", "2i", 0.3135, 0.841, 0.7417], ["O", "2i", 0.3222, 0.016, 0.5496], ["O", "2i", 0.4133, 0.445, 0.7614], ["O", "2i", 0.4804, 0.7633, 0.0513], ["O", "2i", 0.4905, 0.2749, 0.4556]], "relaxed_in": "r²SCAN+U (U = 2.5 eV on Fe and 3 eV on W)", "starting_structure": "a calculated one from the Materials Project"}, "values": {"magnetic_order": "ferrimagnetic", "kind_of_order_is_decided_in_this_method": true, "net_moment_μB_per_formula_unit": 14.0, "magnetisation_T": 0.35, "site_moments_μB": {"Fe1": -3.92, "Fe2": 3.92, "Fe3": 3.92, "Fe4": 3.69, "O1": 0.07, "O2": 0.06, "O4": 0.06, "O5": 0.08, "O6": 0.07, "O7": 0.05, "O8": 0.08, "O9": 0.06, "O10": 0.05, "O11": 0.08, "O12": 0.06}, "spin_polarisation_at_fermi_level_percent": -100, "whole_band_gap_of_the_insulating_spin_eV": 2.84, "with_spin_orbit": {"sizes_of_spin_moments_μB": {"Fe": {"from": 3.69, "to": 3.92}}, "net_spin_moment_μB_per_formula_unit": 13.99}, "without_it_on_the_same_k_points": {"sizes_of_spin_moments_μB": {"Fe": {"from": 3.69, "to": 3.92}}, "net_spin_moment_μB_per_formula_unit": 14.0}, "list_of_orders": [{"order": "the ground state's order (spins opposed in all of the Fe1–Fe4 pairs at 3.87 Å, all of the Fe1–Fe3 pairs at 3.88 Å, all of the Fe1–Fe2 pairs at 3.88 Å and none of the Fe4–Fe4 pairs at 5.40 Å)", "energy_meV_per_magnetic_atom": -100}, {"order": "spins opposed in all of the Fe1–Fe4 pairs at 3.87 Å, all of the Fe1–Fe3 pairs at 3.88 Å, all of the Fe1–Fe2 pairs at 3.88 Å and all of the Fe4–Fe4 pairs at 5.40 Å", "energy_meV_per_magnetic_atom": -88}, {"order": "spins opposed in all of the Fe1–Fe4 pairs at 3.87 Å, none of the Fe1–Fe3 pairs at 3.88 Å, all of the Fe1–Fe2 pairs at 3.88 Å and none of the Fe4–Fe4 pairs at 5.40 Å", "energy_meV_per_magnetic_atom": -73}, {"order": "parallel spins", "energy_meV_per_magnetic_atom": 0}]}, "ground_state": {"method": "r²SCAN+U", "program": "dft", "energy_above_hull_meV_per_atom": 11}, "notes_on_the_results": {"notes": ["By their coarse meshes of k-points, the list's energies can be several meV off.", "The polarisation is averaged over about 0.1 eV, and is negative since it favours the minority spin.", "Spins are opposed in all of the Fe1–Fe4 pairs at 3.86 Å and in all of the Fe1–Fe3 pairs at 3.87 Å. The pairs that O bridges at over 140° are Fe–O–Fe at 3.86 Å (156°) and 3.87 Å (153 to 154°), all opposed.", "This is the lowest state found from 21 collinear starts. The list's distances and energies, per Fe, are from rougher runs with fewer k-points, on the structure relaxed from parallel spins. With the two compared states relaxed and with the full k-points, this state lies 102 meV per Fe below parallel spins. The list leaves out further states, from −73 up.", "The electrons with a U may settle in several states, and this is the lowest that a search found in this cell.", "It is a half-metal, with its gap in the majority spin.", "The crystal comes out as a metal with its U, which suits insulators: a U favours moments, and an order of charges or orbitals that would open a gap can be missed."]}}